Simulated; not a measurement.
{"formula": "YCu3Fe4O12", "space_group": "Im-3", "property": "effective masses", "method": {"name": "r²SCAN+U without spin–orbit coupling or phonons, as the bare bands' conductivity masses, averaged over each edge's carriers at 300 K", "program": "The DFT code and BoltzTraP2 26.3.1", "known_error": "We have no test on magnets or on bands as narrow as its electrons', whose masses depend strongly on the functional and the U, and whose real carriers often hop as small polarons."}, "notes": ["The distance to the next band is the least at one k-point, among the states within 0.1 eV of the edge.", "The moments are held in their order, which a real crystal may have lost at 300 K. Another order, even of nearly the same energy, can halve or double a heavy mass.", "These masses can depend strongly on the U, and with the same U two codes differed by a quarter in one of our tests. Real carriers in such a crystal may hop as small polarons, which are left out.", "The remaining notes are on the crystal's structure and ground state.", "The measured crystal that matches it was made under high pressure, and may be only metastable at normal pressure.", "r²SCAN binds monovalent Cu in oxides too weakly against divalent Cu and the metal, by about 0.1 eV for each Cu atom in our test against measurement. So it makes Cu₂O unstable against CuO and Cu, though the real one is stable.", "In our tests on oxides, the gap in r²SCAN with a U missed measured ones by 0.5 eV on average, and was about as often too wide as too narrow.", "r²SCAN+U can choose the wrong magnetic order, or give one to a crystal that really has none."], "caution": "Some of these results are doubtful; see the notes after them.", "structure": {"cell": {"a": 7.365}, "sites": [["Y", "2a", 0, 0, 0], ["Cu", "6b", 0, 0.5, 0.5], ["Fe", "8c", 0.25, 0.25, 0.25], ["O", "24g", 0, 0.1648, 0.3085]], "relaxed_in": "r²SCAN+U (U = 2.5 eV on Fe)", "starting_structure": "a measured one from the Crystallography Open Database"}, "values": {"electron_mass_mₑ": 13, "electron_density_of_states_mass_mₑ": 28, "effective_density_of_conduction_states_at_300_K_per_cm3": 3.8e+21, "distance_to_the_next_conduction_band_of_its_spin_eV": 0.0, "hole_mass_mₑ": 2.3, "hole_density_of_states_mass_mₑ": 4.7, "effective_density_of_valence_states_at_300_K_per_cm3": 2.6e+20, "distance_to_the_next_valence_band_of_its_spin_eV": 0.0}, "ground_state": {"method": "r²SCAN+U", "program": "dft", "energy_above_hull_meV_per_atom": 24, "magnetic_order": "antiferromagnetic"}, "notes_on_the_results": {"notes": ["Three bands of one spin meet at the conduction bottom.", "Two bands of one spin meet at the valence top.", "The gap of these bands, 0.97 eV, is well under HSE06's, 2.07, but HSE06 can overstate the gaps of such compounds, so either may be the nearer.", "The magnetic cell is twice as large as the crystal's primitive cell. That folds the bands, so the next band can be the same one, brought from another wavevector."]}, "run_times": {"this_property": ["r²SCAN+U single point with band energies, 8 runs (40 atoms, 5×5×5 k-mesh, spin-polarised): from 17 s (bands at 15 k-points) to 12 min (bands at 160 k-points) on 16 vCPUs, summing to 36 min.", "BoltzTraP2, band interpolation and Boltzmann transport (40 atoms, 28 bands, 187 irreducible k-points): 12 s on 4 vCPUs (AMD EPYC).", "Together these used 9.7 vCPU-hours."]}}